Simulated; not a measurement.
{"formula": "Sr3As2", "space_group": "Pnma", "property": "vacancy", "of": {"defect": "Sr vacancy", "site": ["Sr", "4c", 0.369, 0.25, 0.9363], "charge": 0}, "method": {"name": "r²SCAN+rVV10 supercell, relaxed in a fixed cell", "program": "dft", "known_error": "In 25 pure metals the vacancy's energy was 0.3 eV from the measured one on average and up to 1.1 eV off, and five vacancies other than O's in compounds with a gap were 0.2 to 1.1 eV too low; no alloy or metallic compound was checked, and of magnetic compounds only two oxides, whose O vacancies were 0.3 and 0.9 eV too high."}, "notes": ["It is in a supercell of 80 atoms that repeats every 12.2 Å.", "In the compound the chemical potential of Sr is at most its element's, and wherever it is lower, the vacancy costs less by as much.", "This functional tends to spread holes that may really be localised, with a distortion and a deep level, and no starting structure was made to localise a single one.", "Only the neutral defect was calculated, though in a crystal with a gap a charged one may cost less.", "An element's sites are numbered in the order in which the structure lists them.", "The remaining notes are on the crystal's structure and ground state.", "The gap in r²SCAN+rVV10 is typically 20 to 30% too narrow, by our tests."], "values": {"formation_energy_with_its_atom_put_in_its_element_eV": 3.8, "the_same_with_no_atom_moved_eV": 4.68, "element_as": "fcc Sr (space group Fm-3m, ferromagnetic in r²SCAN+rVV10, unlike the real metal; the moments lower that metal by about 8 meV per Sr atom)", "change_of_net_moment_muB": null}, "structure": {"cell": {"a": 8.126, "b": 4.536, "c": 17.212}, "sites": [["Sr", "4c", 0.0178, 0.25, 0.106], ["Sr", "4c", 0.1425, 0.25, 0.7172], ["Sr", "4c", 0.369, 0.25, 0.9363], ["As", "4c", 0.1537, 0.25, 0.3007], ["As", "4c", 0.2681, 0.25, 0.5448]], "relaxed_in": "r²SCAN+rVV10", "starting_structure": "a guess, made by putting other elements into another crystal's structure, and relaxing or resizing it with learned potentials"}, "ground_state": {"method": "r²SCAN+rVV10", "program": "dft", "energy_above_hull_meV_per_atom": 0, "magnetic_order": "none"}, "notes_on_the_results": {"notes": ["Of the sites that DFT relaxed, the cheapest is Sr3.", "Relaxing moves the nearest atoms: 5 As by 0.15 to 0.32 Å outwards; 1 Sr by 0.45 Å inwards.", "It has a moment of 1.02 μB. This cell's electrons don't divide between the spins in whole numbers, as a lone defect's would, so its moment is unsure. The crystal's gap in r²SCAN+rVV10 is 1.20 eV, and the vacancy leaves 2.0 holes in the valence band or near it. Electrons or holes crowd the band of so small a cell, and an estimate of that, 0.13 eV, has been taken off the energy. Even so, the vacancy's energy can lie 0.5 eV from a lone one's.", "A learned potential (PET-OMat) gave DFT its first guesses, and found no other low minimum by pushing the atoms around this vacancy. From the undistorted crystal, DFT reached the same energy. 12 further starting structures for DFT had a new bond between two of the vacancy's anions. Those gave no clearly lower form. Also relaxed: Sr3 from a starting structure with bonded anions, 0.36 eV higher (its largest move is As's 1.29 Å and its shortest new contact is As–As at 2.64 Å); Sr2 from its first guess, 0.49 eV higher (its largest move is Sr's 0.69 Å); Sr1 from its first guess, 0.55 eV higher (its largest move is As's 0.43 Å); Sr2 from a starting structure with bonded anions, 0.64 eV higher; Sr1 from a starting structure with bonded anions, 1.21 eV higher; Sr1 from a starting structure with bonded anions, 1.43 eV higher."]}, "run_times": {"this_property": ["The learned potential PET-OMat, relaxations of a supercell with a vacancy (79 atoms, 3 defect positions): 64 s on 16 vCPUs (AMD EPYC).", "r²SCAN+rVV10 relaxation in a fixed cell, 33 runs (4 k-points): from 26 s (79 atoms, 4 steps) to 4.0 min (79 atoms, spin-polarised, 6 steps) on 16 vCPUs, summing to 60 min.", "r²SCAN+rVV10 single point, 40 runs (79 atoms, spin-polarised): from 51 s (4 k-points) to 3.6 min (8 k-points) on 16 vCPUs (Intel Xeon), summing to 61 min.", "r²SCAN+rVV10 single point, 2 runs (20 atoms): 15 s (16 k-points) and 24 s (32 k-points) on 4 vCPUs (Intel Xeon).", "Together these used 33 vCPU-hours.", "Its runs, timed or not, include those on the perfect crystal, but not any shared ones behind its element's energy."]}}